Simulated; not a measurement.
{"formula": "Hg2SnSe4", "space_group": "I-4", "property": "Raman spectrum", "method": {"name": "harmonic modes at Γ, from force constants by displacements in r²SCAN+rVV10, and Born charges and Raman tensors by perturbation theory in r²SCAN, with Placzek's formula for a powder's areas at 532 nm and 300 K, off resonance", "program": "The DFT code, with our own scripts for the modes, their symmetries and their areas", "known_error": "In our tests on 40 insulators, half of 110 measured Raman lines were met within 1.4%, and nine in ten within 7%."}, "notes": ["Strongest means of largest area. Widths aren't calculated, and a narrow line may stand taller.", "Only a few kinds of bond are examined in naming a mode's motion, so it may also stretch others.", "The values leave out spin–orbit coupling.", "The remaining notes are on the crystal's structure and ground state.", "Without spin–orbit coupling, a narrow gap in r²SCAN+rVV10 of a compound of Sb, Te, Hg or Tl can be too wide as well as too narrow.", "With spin–orbit coupling a gap in r²SCAN+rVV10 is usually too narrow, so it needn't be nearer the real one than the gap without."], "caution": "Some of these results are doubtful; see the notes after them.", "structure": {"cell": {"a": 5.821, "c": 11.62}, "sites": [["Hg", "2a", 0, 0, 0], ["Hg", "2c", 0, 0.5, 0.25], ["Sn", "2b", 0, 0, 0.5], ["Se", "8g", 0.2069, 0.2734, 0.637]], "relaxed_in": "r²SCAN+rVV10", "starting_structure": "a measured one from the Crystallography Open Database"}, "values": {"lines_allowed_by_symmetry": 13, "strongest_line_cm-1": null, "strongest_line_percent_of_area": null, "strongest_line_efficiency_1e-9_per_cm_per_sr": null, "total_efficiency_1e-9_per_cm_per_sr": null, "lines": [{"frequency_cm-1": 34, "symmetry": "E", "area_percent_of_strongest": null, "kinetic_energy_and_motion": "Hg 80%, Se 19%"}, {"frequency_cm-1": 44, "symmetry": "B", "area_percent_of_strongest": null, "kinetic_energy_and_motion": "Hg 81%"}, {"frequency_cm-1": 50, "symmetry": "B", "area_percent_of_strongest": null, "kinetic_energy_and_motion": "Hg 45%, Se 32%, Sn 23%"}, {"frequency_cm-1": 70, "symmetry": "E", "area_percent_of_strongest": null, "kinetic_energy_and_motion": "Se 36%, Sn 35%, Hg 28%"}, {"frequency_cm-1": 129, "symmetry": "E", "area_percent_of_strongest": null, "kinetic_energy_and_motion": "Se 71%, Hg 26%; stretches Hg–Se"}, {"frequency_cm-1": 131, "symmetry": "A", "area_percent_of_strongest": null, "kinetic_energy_and_motion": "Se 100%"}, {"frequency_cm-1": 151, "symmetry": "B", "area_percent_of_strongest": null, "kinetic_energy_and_motion": "Se 93%; stretches Hg–Se"}, {"frequency_cm-1": 155, "symmetry": "E", "area_percent_of_strongest": null, "kinetic_energy_and_motion": "Se 79%, Hg 18%; stretches Hg–Se"}, {"frequency_cm-1": 156, "symmetry": "B", "area_percent_of_strongest": null, "kinetic_energy_and_motion": "Se 72%, Hg 20%; stretches Hg–Se"}, {"frequency_cm-1": 163, "symmetry": "A", "area_percent_of_strongest": null, "kinetic_energy_and_motion": "Se 100%; stretches Hg–Se"}, {"frequency_cm-1": 190, "symmetry": "A", "area_percent_of_strongest": null, "kinetic_energy_and_motion": "Se 100%; stretches Sn–Se"}, {"frequency_cm-1": 219, "symmetry": "E", "area_percent_of_strongest": null, "kinetic_energy_and_motion": "Se 57%, Sn 43%; stretches Sn–Se"}, {"frequency_cm-1": 237, "symmetry": "B", "area_percent_of_strongest": null, "kinetic_energy_and_motion": "Se 52%, Sn 48%; stretches Sn–Se"}], "optical_modes_by_where_symmetry_allows_them": {"Raman": "3A", "Raman and infrared": "5B + 5E"}, "mean_electronic_permittivity": 9.52}, "ground_state": {"method": "r²SCAN+rVV10", "program": "dft", "energy_above_hull_meV_per_atom": 12, "magnetic_order": "none"}, "notes_on_the_results": {"notes": ["In r²SCAN+rVV10 the least direct gap is only 0.56 eV, under our limit of 0.7 eV, below which a response of third order depends strongly on the gap, and may not be converged. So the lines' areas are unsettled, and nothing that rests on them counts as a value.", "Its lines under 50 cm⁻¹ aren't counted among the strongest, in the shares or in the efficiencies. They lie close to the laser's own line, and their areas go nearly as the inverse square of an unsure frequency. As calculated, and in percent of the strongest line above 50 cm⁻¹, those areas are 11 at 34, 7 at 44 and 24 at 50 cm⁻¹.", "By the unsettled areas, the line of largest area above 50 cm⁻¹, at 131 cm⁻¹ and of symmetry A, has an efficiency of 18132 × 10⁻⁹ per cm and steradian, and 39% of the area of all the transverse lines above 50 cm⁻¹. Together, they have 47079 × 10⁻⁹ per cm and steradian.", "The line at 190 cm⁻¹ is 74% as strong as the strongest, so the calculation's error could make them change places.", "In the vibration at 131 cm⁻¹, with the largest move of an atom taken as 0.1 Å, the first-order changes of length include +0.02 Å for Sn–Se (2.55 Å long) and +0.04 to +0.06 Å for Hg–Se (2.68 Å long).", "With a least direct gap of only 0.56 eV in r²SCAN+rVV10, the Raman strengths are rough, and in our test a gap of 1.2 eV gave ZnO the wrong strongest line. They grow fast as a gap narrows, so any error in the gap shows in them, and a laser of 2.33 eV that is near the real gap, or above it, gives other strengths, by resonance.", "Polar modes are given at their transverse frequencies, with only the Raman area that is scattered within about 15 cm⁻¹ of those. Their longitudinal and oblique waves scatter at other frequencies, up to 246 cm⁻¹, and are left out of the lines, the total and the shares.", "A separate calculation of its harmonic spectrum, by frozen waves, found no imaginary mode at its own wavevectors."]}, "run_times": {"this_property": ["r²SCAN+rVV10 finite-difference Γ-point phonons with their ground state (7 atoms, 200 k-points): 1.8 min on 16 vCPUs (AMD EPYC).", "r²SCAN DFPT permittivity and Born charges with their ground state (7 atoms, 200 k-points, further k-points of its own for the field's response): 90 s on 16 vCPUs (AMD EPYC).", "r²SCAN DFPT Raman tensors and χ⁽²⁾ with their ground state (7 atoms, 4×4×4 k-mesh, 9×9×9 k-mesh for the density and further k-points of its own for the field's response): 15 min on 16 vCPUs (AMD EPYC).", "Together these used 4.8 vCPU-hours."]}}